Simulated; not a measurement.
{"formula": "Sc3As", "space_group": "I-4", "property": "electric field gradients and quadrupole couplings", "method": {"name": "r²SCAN", "program": "dft", "known_error": "In our tests on 74 crystals, none a known magnet or with a U, 83 quadrupole couplings lay typically 10% from the measured ones, but small ones can be far off, and in four salts with nearly degenerate d orbitals Fe's Mössbauer splittings were mostly 1.6 to 3 times too large."}, "notes": ["The gradients are for atoms at rest. Vzz is the tensor's principal value of largest size. A coupling is the size of eQVzz/h, for the isotope's tabulated quadrupole moment Q (Stone, IAEA, INDC(NDS)-0833, 2021). A site's number counts its element's sites in the structure's order.", "The remaining notes are on the crystal's structure and ground state.", "r²SCAN can give a metal moments that are too large, or that the real one lacks, and can choose the wrong order."], "caution": "Some of these results are doubtful; see the notes after them.", "values": {"sites": {"Sc1": {"Vzz_1e21_V_per_m2": -2.29, "asymmetry": 0.59, "isotope": "45Sc", "quadrupole_coupling_size_MHz": 12.2, "highest_NQR_line_MHz": 2.52}, "Sc2": {"Vzz_1e21_V_per_m2": 1.97, "asymmetry": 0.32, "isotope": "45Sc", "quadrupole_coupling_size_MHz": 10.5, "highest_NQR_line_MHz": 2.23}, "Sc3": {"Vzz_1e21_V_per_m2": 1.47, "asymmetry": 0.77, "isotope": "45Sc", "quadrupole_coupling_size_MHz": 7.85, "highest_NQR_line_MHz": 1.58}, "As": {"Vzz_1e21_V_per_m2": 3.46, "asymmetry": 0.34, "Vzz_axis": "at 70° to its shortest bond (to Sc)", "isotope": "75As", "quadrupole_coupling_size_MHz": 26.0, "highest_NQR_line_MHz": 13.3}}}, "structure": {"cell": {"a": 11.15, "c": 5.488}, "sites": [["Sc", "8g", 0.0339, 0.1397, 0.2291], ["Sc", "8g", 0.0831, 0.61, 0.002], ["Sc", "8g", 0.175, 0.7163, 0.5043], ["As", "8g", 0.0459, 0.1987, 0.7248]], "relaxed_in": "r²SCAN", "starting_structure": "a calculated one from the Alexandria database"}, "ground_state": {"method": "r²SCAN", "program": "dft", "energy_above_hull_meV_per_atom": 33, "magnetic_order": "antiferromagnetic", "kind_of_order_is_decided_in_this_method": false}, "notes_on_the_results": {"notes": ["The run for the nuclei lost most of the crystal's weak moments, so its values aren't those of the magnetic state.", "By Löwdin's projections, As's p orbital along the axis of Vzz holds 1.38 electrons, and the two across it 1.39 each on average. These counts move charge from anions to cations, so they compare only between sites with like neighbours, and to about 0.03 electron. In our tests an imbalance of under 0.2 electron followed the gradient poorly.", "At Sc1, Sc2 and Sc3, a coarser mesh of k-points may change the gradient by up to a quarter, or by 0.04 × 10²¹ V/m² where it is small.", "The remaining notes are on the crystal's structure and ground state.", "Another structure of this formula, one built by analogy with a form of Sc₃P, in space group Pnma, lies 27 meV per atom below the crystal.", "The magnetic order is undecided, since the lowest states are too close to rank with confidence."]}, "run_times": {"this_property": ["r²SCAN single point with electric field gradients (16 atoms, 648 k-points, spin-polarised): 40 min on 32 vCPUs (Intel Xeon).", "r²SCAN single point with electric field gradients, 2 runs (16 atoms, spin-polarised): 16 min (320 k-points) and 35 min (648 k-points) on 16 vCPUs (Intel Xeon).", "r²SCAN single point, 2 runs (16 atoms, 320 k-points, spin-polarised): 3.7 to 14 min each on 16 vCPUs.", "Together these used 40 vCPU-hours."]}}